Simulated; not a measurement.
{"material": "Hf0.75Zr0.25O2 with Ti on 6.25% of the cation sites, stress-free", "wanted": "its permittivity, stiffness and piezoelectric constants", "series": ["Fluorite oxides with 2 Ti on cation sites, in a cell of 32 formula units, stress-free: the host changes", "Hf0.75Zr0.25O2 with 2 X on cation sites, in a cell of 32 formula units, stress-free: the element X changes", "Hf0.75Zr0.25O2 with n Ti on cation sites, in a cell of 32 formula units, stress-free: the number n changes"], "method": "Plane-wave PAW DFT in our DFT code, at 0 K, in a neutral periodic cell of 32 formula units, Hf23Zr7Ti2O64, with a smooth cutoff centred at 570 eV (510 in HSE06). Structures were searched with the learned potential PET-MAD, and relaxed on the forces of r²SCAN+rVV10. The cations are in one fixed quasi-random arrangement. The search for the tetragonal phase leans against forms in which Hf and Zr lose their eighth bond, so such a form can lie lower. The cell's edges are relaxed and its angles held, but for the monoclinic one. Values in r²SCAN, PBEsol, LDA and HSE06 are each relaxed again in that functional, on its own lattice. Gaps are between the last filled and the first empty level on four k-points that include Γ, after a search for lower electronic states. Optical permittivities and Born charges are by perturbation theory, on k-points that our DFT code refines. The ions' harmonic response, the stiffness and the Berry phases are by finite differences on the k-point (¼, ¼, ¼), and in HSE06 on those four points.", "definitions": "Permittivities are relative and at fixed strain, stiffnesses are at fixed field, and piezoelectric constants are the proper ones. All are those of one domain, with no part from moving walls, hopping defects or a change of phase. Axes 1, 2 and 3 are x, y and z, which lie along or near each cell's a, b and c. In the polar phase a is the long axis, and c points along the polarisation as counted from the fluorite structure. The tetragonal phase has a cell like the fluorite's, and its fourfold axis is that of its largest shift, which is usually a. d33f is along c, with the plane across it clamped. A mean is a third of the trace. The effective polar frequency is that at which one vibration with all the Born charges' strength would give the ions' part of the permittivity. The shifts are means along axis 3, for a field or a strain along it, and linearity is tested only there. Coordinations are Hoppe's effective ones.", "known_errors": ["Mean errors of r²SCAN+rVV10 against measurements at room temperature, with marks that were set beforehand: monoclinic and polar fluorites' static permittivity, 17% on 4 values (mark 25%); bulk yttria-stabilised zirconia's static permittivity, 21% on 4 values (mark 20%) and 44% on 1 change with doping, which misses; doped tetragonal and cubic films' static permittivity, 41% on 6 values (mark 25%), which misses; yttria-stabilised zirconia's optical permittivity, 9% on 1 value (mark 10%).", "For HfO2 and its alloys alone, the sizes were off by these amounts: static permittivity −31 to +145% (8 values).", "For ZrO2 and its alloys alone, the sizes were off by these amounts: static permittivity −11 to +27% (6 values); optical permittivity +9% (1 value).", "Laboratories differ by up to about half on these permittivities. Stiffnesses, piezoelectric constants, strained films and uncompensated vacancies weren't checked against measurements.", "Against denser k-meshes, in one or two doped cells, the semilocal permittivities, stiffnesses and e33 moved by 0.2% at most, and the shears' e by under 2%, but the one k-point splits tetragonal HfO2's two equal principal values by up to 6%.", "In 16 polar cells VASP, along our DFT code's patterns of shifts, differed on average by 2.9% in the ions' part of ε33, 3.7% in e33 and 0.6% in C33.", "In 3 doped hafnias, the standard deviation between two or three quasi-random arrangements was 0 to 2% in the monoclinic phase's mean static permittivity, 1 to 5% in the polar one's, 18 to 39% in the tetragonal one's and 7 to 43% in e33.", "In 5 doped zirconias, the standard deviation between two or three quasi-random arrangements was 0 to 1% in the monoclinic phase's mean static permittivity, 1 to 10% in the polar one's, 2 to 7% in the tetragonal one's and 3 to 32% in e33."], "doubts": ["Some of these results are doubtful; see the notes after them."], "phases": {"polar orthorhombic (Pca2₁)": {"mean_static_permittivity": {"r²SCAN+rVV10": 24.0, "r²SCAN": 25.2, "PBEsol": 25.5, "LDA": 23.6, "HSE06": 24.2}, "static_permittivity_11_22_33": {"r²SCAN+rVV10": [21.0, 26.3, 24.7], "r²SCAN": [21.6, 27.7, 26.3], "PBEsol": [22.4, 28.5, 25.6], "LDA": [21.0, 26.5, 23.4], "HSE06": [20.7, 26.1, 25.7]}, "mean_optical_permittivity": {"r²SCAN+rVV10": 4.94, "r²SCAN": 4.91, "PBEsol": 5.38, "LDA": 5.39, "HSE06": 4.56}, "e33_C_per_m2": {"r²SCAN+rVV10": -1.64, "r²SCAN": -1.71, "PBEsol": -1.55, "LDA": -1.59, "HSE06": -1.75}, "e31_C_per_m2": {"r²SCAN+rVV10": -2.24, "r²SCAN": -2.91, "PBEsol": -2.14, "LDA": -1.57, "HSE06": -3.03}, "e32_C_per_m2": {"r²SCAN+rVV10": -1.85, "r²SCAN": -2.04, "PBEsol": -1.77, "LDA": -1.59, "HSE06": -2.0}, "e15_C_per_m2": {"r²SCAN+rVV10": -0.39, "r²SCAN": -0.53, "PBEsol": -0.39, "LDA": -0.26, "HSE06": -0.56}, "e24_C_per_m2": {"r²SCAN+rVV10": 0.68, "r²SCAN": 0.6, "PBEsol": 0.73, "LDA": 0.78, "HSE06": 0.48}, "d33_pm_per_V": {"r²SCAN+rVV10": -2.3, "r²SCAN": -2.1, "PBEsol": -2.2, "LDA": -2.6, "HSE06": -2.4}, "d31_pm_per_V": {"r²SCAN+rVV10": -4.6, "r²SCAN": -8.0, "PBEsol": -4.5, "LDA": -2.2, "HSE06": -9.4}, "d32_pm_per_V": {"r²SCAN+rVV10": -2.3, "r²SCAN": -2.3, "PBEsol": -2.3, "LDA": -2.1, "HSE06": -2.0}, "d15_pm_per_V": {"r²SCAN+rVV10": -4.4, "r²SCAN": -6.8, "PBEsol": -4.7, "LDA": -2.7, "HSE06": -7.9}, "d24_pm_per_V": {"r²SCAN+rVV10": 7.2, "r²SCAN": 6.5, "PBEsol": 8.4, "LDA": 8.5, "HSE06": 4.9}, "d33f_pm_per_V": {"r²SCAN+rVV10": -4.2, "r²SCAN": -4.44, "PBEsol": -4.14, "LDA": -4.05, "HSE06": -4.56}, "C11_C22_C33_GPa": {"r²SCAN+rVV10": [368, 402, 392], "r²SCAN": [315, 393, 388], "PBEsol": [355, 385, 376], "LDA": [409, 409, 392], "HSE06": [292, 397, 391]}, "C23_C13_C12_GPa": {"r²SCAN+rVV10": [125, 100, 137], "r²SCAN": [118, 78, 112], "PBEsol": [123, 101, 135], "LDA": [135, 125, 162], "HSE06": [115, 66, 102]}, "C44_C55_C66_GPa": {"r²SCAN+rVV10": [93, 90, 134], "r²SCAN": [90, 79, 126], "PBEsol": [86, 84, 127], "LDA": [92, 96, 139], "HSE06": [91, 73, 123]}, "Hill_bulk_and_shear_moduli_GPa": {"r²SCAN+rVV10": [209, 115], "r²SCAN": [189, 109], "PBEsol": [203, 108], "LDA": [228, 116], "HSE06": [180, 107]}, "gap_eV": {"r²SCAN+rVV10": 3.38, "r²SCAN": 3.37, "PBEsol": 3.0, "LDA": 3.02, "HSE06": 4.76}, "lattice_constants_A": {"r²SCAN+rVV10": [5.231, 5.008, 5.039], "r²SCAN": [5.252, 5.02, 5.055], "PBEsol": [5.225, 5.006, 5.034], "LDA": [5.177, 4.966, 4.99], "HSE06": [5.253, 5.02, 5.054]}, "what_explains_them_in_r²SCAN+rVV10": {"volume_per_cation_site_A3": 33.0, "density_g_per_cm3": 9.221, "by_element": {"Ti": {"coordination": 6.0, "bond_A": 2.022, "bader_charge_e": 2.36, "mean_born_charge_e": 5.21, "shift_against_O_pm_per_MV_per_cm": 1.1, "shift_against_O_pm_per_percent_of_strain": -1.65}, "Hf": {"coordination": 6.8, "bond_A": 2.13, "bader_charge_e": 2.73, "mean_born_charge_e": 5.25, "shift_against_O_pm_per_MV_per_cm": 0.74, "shift_against_O_pm_per_percent_of_strain": -1.08}, "Zr": {"coordination": 6.8, "bond_A": 2.141, "bader_charge_e": 2.69, "mean_born_charge_e": 5.33, "shift_against_O_pm_per_MV_per_cm": 0.82, "shift_against_O_pm_per_percent_of_strain": -1.23}, "O": {"coordination": 3.4, "bond_A": 2.123, "bader_charge_e": -1.35, "mean_born_charge_e": -2.63}}, "largest_shear_stress_that_the_held_shape_leaves_GPa": 0.3, "anions'_mean_polar_shift_A": 0.284, "effective_polar_frequency_per_cm": 300, "ions'_part_of_the_permittivity_33": {"linear": 19.9, "between fields of ±1 MV/cm": 19.9}, "with_the_ions_clamped": {"e33_C_per_m2": 0.64, "C33_GPa": 448}, "ions'_part_of_e33_C_per_m2": {"linear": -2.29, "between strains of ±0.5%": -2.29}}}, "tetragonal (P4₂/nmc)": {"mean_static_permittivity": {"r²SCAN+rVV10": 54.1, "r²SCAN": 58.6, "PBEsol": 52.5, "LDA": 62.0, "HSE06": 48.0}, "static_permittivity's_principal_values": {"r²SCAN+rVV10": [18.8, 59.8, 83.7], "r²SCAN": [18.8, 65.4, 91.7], "PBEsol": [20.4, 55.4, 81.9], "LDA": [19.7, 74.9, 91.3], "HSE06": [19.0, 53.5, 71.4]}, "mean_optical_permittivity": {"r²SCAN+rVV10": 4.9, "r²SCAN": 4.87, "PBEsol": 5.33, "LDA": 5.38, "HSE06": 4.56}, "gap_eV": {"r²SCAN+rVV10": 3.89, "r²SCAN": 3.9, "PBEsol": 3.44, "LDA": 3.4, "HSE06": 5.26}, "lattice_constants_A": {"r²SCAN+rVV10": [5.195, 5.051, 5.052], "r²SCAN": [5.22, 5.062, 5.065], "PBEsol": [5.181, 5.05, 5.05], "LDA": [5.118, 5.006, 5.007], "HSE06": [5.206, 5.061, 5.061]}, "share_of_Hf_and_Zr_with_eight_bonds_of_those_that_vacancies_allow": {"r²SCAN+rVV10": 0.73, "r²SCAN": 0.73, "PBEsol": 0.7, "LDA": 0.97, "HSE06": 0.7}, "no_value": {"r²SCAN+rVV10": "It's unstable against some strain, so nothing that rests on its stiffness is given."}, "what_explains_them_in_r²SCAN+rVV10": {"volume_per_cation_site_A3": 33.13, "density_g_per_cm3": 9.183, "by_element": {"Ti": {"coordination": 4.3, "bond_A": 1.887, "bader_charge_e": 2.33, "mean_born_charge_e": 5.06, "shift_against_O_pm_per_MV_per_cm": 1.41}, "Hf": {"coordination": 6.4, "bond_A": 2.126, "bader_charge_e": 2.74, "mean_born_charge_e": 5.29, "shift_against_O_pm_per_MV_per_cm": 4.04}, "Zr": {"coordination": 6.7, "bond_A": 2.149, "bader_charge_e": 2.7, "mean_born_charge_e": 5.38, "shift_against_O_pm_per_MV_per_cm": 2.41}, "O": {"coordination": 3.1, "bond_A": 2.112, "bader_charge_e": -1.35, "mean_born_charge_e": -2.65}}, "largest_shear_stress_that_the_held_shape_leaves_GPa": 1.0, "anions'_mean_tetragonal_shift_along_a_b_c_A": [0.3, 0.0, 0.04], "effective_polar_frequency_per_cm": 187, "ions'_part_of_the_permittivity_33": {"linear": 66.8, "between fields of ±1 MV/cm": 84.0}}}, "monoclinic (P2₁/c)": {"mean_static_permittivity": {"r²SCAN+rVV10": 19.0, "r²SCAN": 19.4, "PBEsol": 19.9, "LDA": 19.0, "HSE06": 18.9}, "static_permittivity's_principal_values": {"r²SCAN+rVV10": [15.2, 19.9, 22.0], "r²SCAN": [15.7, 20.2, 22.5], "PBEsol": [16.0, 20.6, 23.1], "LDA": [15.2, 19.7, 22.0], "HSE06": [15.5, 19.4, 21.8]}, "mean_optical_permittivity": {"r²SCAN+rVV10": 4.78, "r²SCAN": 4.74, "PBEsol": 5.17, "LDA": 5.19, "HSE06": 4.41}, "Hill_bulk_and_shear_moduli_GPa": {"r²SCAN+rVV10": [185, 99]}, "gap_eV": {"r²SCAN+rVV10": 3.37, "r²SCAN": 3.34, "PBEsol": 2.97, "LDA": 2.99, "HSE06": 4.7}, "lattice_constants_A": {"r²SCAN+rVV10": [5.258, 5.082, 5.176], "r²SCAN": [5.294, 5.105, 5.173], "PBEsol": [5.268, 5.088, 5.165], "LDA": [5.214, 5.042, 5.13], "HSE06": [5.298, 5.114, 5.16]}, "what_explains_them_in_r²SCAN+rVV10": {"angles_deg": [90.0, 90.0, 99.3], "volume_per_cation_site_A3": 34.12, "density_g_per_cm3": 8.916, "by_element": {"Ti": {"coordination": 5.8, "bond_A": 2.012, "bader_charge_e": 2.35, "mean_born_charge_e": 5.09, "shift_against_O_pm_per_MV_per_cm": 0.81}, "Hf": {"coordination": 6.7, "bond_A": 2.125, "bader_charge_e": 2.72, "mean_born_charge_e": 5.19, "shift_against_O_pm_per_MV_per_cm": 0.51}, "Zr": {"coordination": 6.7, "bond_A": 2.135, "bader_charge_e": 2.68, "mean_born_charge_e": 5.25, "shift_against_O_pm_per_MV_per_cm": 0.54}, "O": {"coordination": 3.4, "bond_A": 2.121, "bader_charge_e": -1.35, "mean_born_charge_e": -2.6}}, "effective_polar_frequency_per_cm": 341, "ions'_part_of_the_permittivity_33": {"linear": 15.0, "between fields of ±1 MV/cm": 15.0}}}}, "changes": {"from": "Hf0.75Zr0.25O2, stress-free", "the polar phase's mean static permittivity": {"r²SCAN+rVV10": 2.1, "r²SCAN": 2.6, "PBEsol": 2.3, "LDA": 1.7, "HSE06": 2.5, "methods_agree_on_the_sign": "yes"}, "the polar phase's e33, in C/m²": {"r²SCAN+rVV10": -0.18, "r²SCAN": -0.39, "PBEsol": -0.16, "LDA": -0.05, "HSE06": -0.43, "methods_agree_on_the_sign": "yes"}, "the polar phase's d33 with its plane clamped, in pm/V": {"r²SCAN+rVV10": -0.56, "r²SCAN": -1.16, "PBEsol": -0.53, "LDA": -0.16, "HSE06": -1.35, "methods_agree_on_the_sign": "yes"}, "the tetragonal phase's mean static permittivity": {"r²SCAN+rVV10": -14.8, "r²SCAN": -37.7, "PBEsol": -20.4, "LDA": 11.4, "HSE06": -23.1, "methods_agree_on_the_sign": "no"}, "the monoclinic phase's mean static permittivity": {"r²SCAN+rVV10": 1.1, "r²SCAN": 1.2, "PBEsol": 1.1, "LDA": 1.0, "HSE06": 1.4, "methods_agree_on_the_sign": "yes"}}, "r²SCAN+rVV10_structure_of_the_polar_phase": {"cell_A": [[10.462, 0.0, 0.0], [0.0, 10.016, 0.0], [0.0, 0.0, 10.077]], "fractional_positions": {"Ti": "0.9807 0.9955 0.9993; 0.7691 0.4959 0.7474", "Hf": "0.9836 0.9906 0.5000; 0.0166 0.7601 0.2489; 0.9838 0.4917 0.5014; 0.0135 0.2577 0.7486; 0.7676 0.9915 0.2475; 0.7357 0.7578 0.9998; 0.7342 0.7574 0.4997; 0.7671 0.4908 0.2510; 0.7352 0.2618 0.5038; 0.4844 0.9897 0.9990; 0.5150 0.7556 0.7475; 0.5168 0.7573 0.2499; 0.4840 0.4902 0.0010; 0.4845 0.4909 0.5004; 0.5169 0.2612 0.7514; 0.5175 0.2581 0.2512; 0.2654 0.9915 0.7513; 0.2665 0.9894 0.2499; 0.2324 0.7608 0.0022; 0.2332 0.7585 0.5001; 0.2661 0.4898 0.2487; 0.2341 0.2548 0.9973; 0.2343 0.2584 0.5001", "Zr": "0.0143 0.7610 0.7531; 0.9824 0.4913 0.9974; 0.0156 0.2569 0.2511; 0.7662 0.9905 0.7518; 0.7337 0.2595 0.9984; 0.4853 0.9920 0.5003; 0.2643 0.4918 0.7505", "O": "0.8658 0.8538 0.8749; 0.8829 0.8545 0.6229; 0.8665 0.8539 0.3725; 0.8886 0.8594 0.1199; 0.9300 0.5866 0.8140; 0.8142 0.5874 0.5747; 0.9334 0.5901 0.3215; 0.8163 0.5908 0.0726; 0.8595 0.3608 0.8681; 0.8832 0.3562 0.6245; 0.8675 0.3544 0.3748; 0.8837 0.3532 0.1223; 0.9356 0.0889 0.8276; 0.8184 0.0914 0.5720; 0.9344 0.0875 0.3199; 0.8196 0.0857 0.0645; 0.6153 0.8866 0.8742; 0.6342 0.8934 0.6247; 0.6182 0.8939 0.3735; 0.6357 0.8929 0.1237; 0.6878 0.6480 0.8136; 0.5644 0.6625 0.5652; 0.6839 0.6588 0.3195; 0.5667 0.6601 0.0672; 0.6140 0.3932 0.8772; 0.6381 0.4001 0.6313; 0.6182 0.3944 0.3781; 0.6329 0.3952 0.1273; 0.6821 0.1583 0.8192; 0.5671 0.1642 0.5691; 0.6861 0.1604 0.3194; 0.5673 0.1577 0.0710; 0.3646 0.8542 0.8749; 0.3826 0.8538 0.6258; 0.3674 0.8530 0.3747; 0.3849 0.8543 0.1248; 0.4343 0.5885 0.8189; 0.3165 0.5891 0.5680; 0.4347 0.5869 0.3172; 0.3147 0.5885 0.0684; 0.3650 0.3542 0.8755; 0.3844 0.3547 0.6248; 0.3674 0.3540 0.3751; 0.3839 0.3526 0.1247; 0.4349 0.0888 0.8191; 0.3157 0.0886 0.5688; 0.4345 0.0884 0.3176; 0.3160 0.0869 0.0674; 0.1118 0.9006 0.8816; 0.1329 0.8954 0.6272; 0.1173 0.8947 0.3766; 0.1344 0.8930 0.1275; 0.1819 0.6619 0.8215; 0.0666 0.6605 0.5691; 0.1842 0.6601 0.3180; 0.0655 0.6587 0.0695; 0.1133 0.3915 0.8738; 0.1327 0.3939 0.6240; 0.1173 0.3953 0.3747; 0.1343 0.3873 0.1231; 0.1851 0.1627 0.8142; 0.0655 0.1604 0.5679; 0.1848 0.1598 0.3178; 0.0633 0.1465 0.0631"}}, "notes_on_the_results": {"doubts": ["In r²SCAN+rVV10, r²SCAN, PBEsol and HSE06 the tetragonal cell has distorted with the cell's own period, and only 70 to 73% of the Hf and Zr that could have eight bonds keep them. That can halve its permittivity. The other methods are in a less distorted form.", "In r²SCAN+rVV10 the tetragonal cell would deform if it were wholly free, so its permittivity is only that of a held cell. The other methods weren't tested for that.", "The tetragonal phase's ions don't respond linearly to fields of ±1 MV/cm in r²SCAN+rVV10, so its linear values may hold only for much smaller ones.", "The tetragonal phase's atoms moved further after its cell was relaxed, which leaves a stress of 0.6 GPa in LDA."]}, "run_times": ["one phase's search with PET-MAD, and its r²SCAN+rVV10 relaxations in our DFT code, 6 runs (96 atoms): 167 to 691 s each on 8 vCPUs (AMD EPYC, Intel Xeon).", "r²SCAN+rVV10 relaxations and responses to fields and strains, for 3 phases, in our DFT code (96 atoms): 6,275 s on 16 vCPUs (Intel Xeon).", "the phases relaxed again in r²SCAN, in our DFT code, with steps from PET-MAD (96 atoms): 649 s on 8 vCPUs (Intel Xeon).", "r²SCAN relaxations and responses to fields and strains, for 3 phases, in our DFT code (96 atoms): 4,003 s on 16 vCPUs (Intel Xeon Platinum 8488C).", "the phases relaxed again in PBEsol, in our DFT code, with steps from PET-MAD (96 atoms): 216 s on 8 vCPUs (Intel Xeon).", "PBEsol relaxations and responses to fields and strains, for 3 phases, in our DFT code (96 atoms): 1,320 s on 16 vCPUs (AMD EPYC).", "the phases relaxed again in LDA, in our DFT code, with steps from PET-MAD (96 atoms): 223 s on 8 vCPUs (Intel Xeon).", "LDA relaxations and responses to fields and strains, for 3 phases, in our DFT code (96 atoms): 1,758 s on 16 vCPUs (Intel Xeon).", "HSE06 relaxations and responses to fields and strains, for 3 phases, in our DFT code (96 atoms): 521 s on one H100."]}